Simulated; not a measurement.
{"formula": "V2Rh9Ir", "space_group": "P4/mmm", "property": "Mössbauer parameters", "of": {"nucleus": "193Ir"}, "method": {"name": "r²SCAN", "program": "dft", "known_error": "These runs use's own PAW data, which differ from the ground state's."}, "notes": ["Spin–orbit coupling is left out, which can move the gradients at and beside Ir. In our tests it moved some heavy elements' by next to nothing, and Bi's in Bi₂Se₃ by over half."], "caution": "Some of these results are doubtful; see the notes after them.", "values": {"sites": {"Ir": {"isomer_shift_mm_per_s": 0.67, "quadrupole_splitting_mm_per_s": 0.06}}}, "structure": {"cell": {"a": 3.785, "c": 11.377}, "sites": [["V", "2g", 0, 0, 0.335], ["Rh", "1c", 0.5, 0.5, 0], ["Rh", "2e", 0, 0.5, 0.5], ["Rh", "2h", 0.5, 0.5, 0.3346], ["Rh", "4i", 0, 0.5, 0.1703], ["Ir", "1a", 0, 0, 0]], "relaxed_in": "r²SCAN", "starting_structure": "a calculated one from the Alexandria database"}, "ground_state": {"method": "r²SCAN", "program": "dft", "energy_above_hull_meV_per_atom": 42, "magnetic_order": "none"}, "notes_on_the_results": {"notes": ["The parameters are for atoms at rest. Velocities are for the γ ray of 73 keV. The splitting has the sign of eQVzz, for the ground level's tabulated quadrupole moment Q of +751 mb (Stone, IAEA, INDC(NDS)-0833, 2021).", "At Ir, a coarser mesh of k-points changes the quadrupole splitting by 0.04 mm/s.", "So its gradient, in 10²¹ V/m², isn't given as a value: Vzz = +0.38 along c and η = 0.", "By Löwdin's projections in the DFT code, Ir's d orbitals hold 7.86 electrons, and dxy + dx²−y² − (dxz + dyz)/2 − dz² is −0.02, with z along the axis of Vzz. These counts move charge from anions to cations, so they compare only between sites with like neighbours, and to about 0.03 electron. A positive imbalance makes Vzz more positive, but uneven p orbitals, which aren't counted, often outweigh it.", "The isomer shift is against Ir metal, from the density at the nucleus by a straight line that is fitted to the measured shifts of 7 sites. So few sites make the known error itself unsure, and five of them are complex ions, which we calculated in salts of our own choice."]}, "run_times": {"this_property": ["r²SCAN single point with electric field gradients (12 atoms, 1,152 k-points): 38 s on 4 vCPUs (Intel Xeon).", "r²SCAN single point with electric field gradients on a coarser k-mesh as a check (12 atoms, 486 k-points): 72 s on 4 vCPUs (Intel Xeon).", "r²SCAN single point (12 atoms, 486 k-points): 51 s on 4 vCPUs (Intel Xeon).", "Together these used 11 vCPU-minutes."]}}